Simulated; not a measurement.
{"formula": "BaMgSiO4", "space_group": "P6_3", "property": "surface energy and band edges", "of": {"face": "(1 1 -2 1)", "terminations": ["2 O, with O at 0.24 Å, 2 O at 0.50 Å and Ba3Si3O at 0.85 Å beneath it as cut", "O, with 2 O at 0.22 Å and 2 Mg at 0.47 Å beneath it as cut"]}, "method": {"name": "r²SCAN on a slab", "program": "dft"}, "notes": ["The cut breaks 8.3 Ba–O (2.71 to 3.11 Å), 3.8 Mg–O (1.94 Å) and 1.9 Si–O (1.63 Å) bonds per nm², for the two new faces together.", "The slab's two sides differ, so its energy and stress are their means, and any pair of numbers is in the order of the terminations.", "The slab is bare and stoichiometric. A learned potential (PET-OMat) chose its cut.", "The remaining notes are on the crystal's structure and ground state.", "The gap in r²SCAN is typically 20 to 30% too narrow, by our tests."], "caution": "Some of these results are doubtful; see the notes after them.", "structure": {"cell": {"a": 9.128, "c": 8.757}, "sites": [["Ba", "2a", 0, 0, 0], ["Ba", "2b", "1/3", "2/3", 0.0172], ["Ba", "2b", "1/3", "2/3", 0.5247], ["Mg", "6c", 0.0124, 0.3317, 0.2132], ["Si", "6c", 0.0116, 0.3398, 0.8179], ["O", "6c", 0.0619, 0.3498, 0.9982], ["O", "6c", 0.0908, 0.236, 0.7326], ["O", "6c", 0.0939, 0.5343, 0.7568], ["O", "6c", 0.194, 0.7632, 0.3005]], "relaxed_in": "r²SCAN", "starting_structure": "a calculated one from the Materials Project", "slab": {"atoms": 210, "thickness_A": 20.2, "surface_cell": {"a": 12.65, "b": 12.65, "gamma": 77.4}}}, "values": {"mean_surface_energy_J_per_m2": null, "ionisation_energy_eV": null, "electron_affinity_eV": null}, "ground_state": {"method": "r²SCAN", "program": "dft", "energy_above_hull_meV_per_atom": 22, "magnetic_order": "none"}, "notes_on_the_results": {"notes": ["Those differ slightly, which adds to the error of any difference between the runs, and can by itself fail a check.", "As cut, the slab has an electric field inside, from a polar cut or from charge that passes between its sides, and it wasn't relaxed. Another termination of this face needn't have one. Such a field tilts a slab's levels, and makes its energy depend on its thickness. So its figures are unreliable, and none is given as a value."], "on_the_method": {"known_error": "None applies, since it gives no value."}}, "run_times": {"this_property": ["The learned potential PET-OMat, first guess at the structure, which DFT may not use (42 atoms): 13 s on 4 vCPUs (AMD EPYC).", "The learned potential PET-OMat, screening and relaxations of candidate slabs, 6 runs: from 2.2 min (at most 128 atoms, 1 face) to 9.5 min (at most 128 atoms, 7 faces) on 16 vCPUs, summing to 31 min.", "r²SCAN single point, 2 runs (126 atoms, cell with vacuum): 5.7 min (9 k-points) and 9.6 min (36 k-points) on 16 vCPUs (Intel Xeon).", "r²SCAN single point, 5 runs (42 atoms): from 31 s (24 k-points) to 59 s (30 k-points) on 4 vCPUs (Intel Xeon), summing to 3.7 min.", "r²SCAN single point, 15 runs: from 44 s (126 atoms, 9 k-points, cell with vacuum) to 24 min (210 atoms, 25 k-points, cell with vacuum) on 16 vCPUs, summing to 91 min.", "r²SCAN relaxation in a fixed cell, 4 runs (4 k-points, cell with vacuum): from 25 s (84 atoms, 7 steps) to 5.0 min (210 atoms, 8 steps) on 16 vCPUs, summing to 7.8 min.", "r²SCAN single point with band energies, 2 runs (bands at 14 k-points, cell with vacuum): 1.8 min (126 atoms, 9 k-points) and 5.3 min (210 atoms, 6 k-points) on 16 vCPUs (AMD EPYC).", "r²SCAN single point with band energies, 2 runs (42 atoms, bands at 1 k-point): 15 s (12 k-points) and 57 s (3×3×3 k-mesh) on 4 vCPUs (Intel Xeon).", "HSE06 single point with band energies (42 atoms, 12 k-points, bands at 1 k-point): 2.0 min on 16 vCPUs (Intel Xeon).", "Together these used 41 vCPU-hours.", "These runs were for 7 cuts of its faces together."]}}